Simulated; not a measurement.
{"formula": "YScMg4Zn2", "space_group": "P-4m2", "property": "Bader charges", "method": {"name": "r²SCAN, with Bader's analysis of the density", "program": "our DFT code", "known_error": "In our tests on over 100 crystals, our DFT code's and VASP's mean charges of an element differed by 0.01 e in the median, and by about 0.3 e at most, in perchlorates, where our DFT code's match a calculation with all the electrons."}, "notes": ["Sites are numbered by element in the order of the structure's list, and are given only where an element's atoms differ by 0.05 e or more.", "A Bader charge is not an oxidation state: in a salt it's usually smaller, and in an alloy it also counts how the atoms share the space.", "Our own script averages the atoms' charges, and gives any maximum of the density on a bond between two like atoms of a non-metal or metalloid to those atoms.", "Electrons between the atoms, as in an electride, count as an atom's unless the density has a maximum there."], "values": {"mean_charges_e": {"Y": 1.18, "Sc": 1.15, "Mg": 0.66, "Zn": -2.47}, "charges_of_unlike_sites_e": {"Mg1": 1.4, "Mg2": 1.44, "Mg3": -0.11}, "mean_basin_volumes_Å3": {"Y": 19.7, "Sc": 15.3, "Mg": 14.0, "Zn": 37.0}}, "structure": {"cell": {"a": 4.882, "c": 6.928}, "sites": [["Y", "1a", 0, 0, 0], ["Sc", "1c", 0.5, 0.5, 0.5], ["Mg", "1b", 0.5, 0.5, 0], ["Mg", "1d", 0, 0, 0.5], ["Mg", "2g", 0, 0.5, 0.2638], ["Zn", "2g", 0, 0.5, 0.7359]], "relaxed_in": "r²SCAN", "starting_structure": "a calculated one from the Open Quantum Materials Database"}, "ground_state": {"method": "r²SCAN", "program": "our DFT code", "energy_above_hull_meV_per_atom": 61, "magnetic_order": "none"}, "run_times": {"this_property": ["Our DFT code, r²SCAN single point with Bader charges (8 atoms, 490 k-points): 23 s on 4 vCPUs (AMD EPYC)."]}}